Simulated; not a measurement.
{"formula": "Y3Pd5", "space_group": "P-62m", "property": "optical response and colour of a metal", "method": {"name": "r²SCAN", "program": "dft", "known_error": "In our tests on 21 metals, its reflectance near 633 nm missed the measured one by 4 percentage points in the median, but by 19 to 28 in copper, TiN and AuAl₂, and in an earlier test by 38 in VN."}, "notes": ["The spectrum is that of independent particles, without local fields or spin–orbit coupling. The free electrons' damping isn't calculated, but taken as 0.1 eV. The transitions between bands are smeared by 0.1 eV, and their lifetimes, which would smooth peaks and dips, are left out.", "A reflectance is a flat surface's at normal incidence, and the colour is that of its mirror reflection in daylight. They and ε are means over polarisations. The film is free-standing and has that mean ε, and the sunlight is AM1.5G. The sphere is far smaller than the wavelength, and a value for a range is a mean over photon energy.", "The lowest plasmon is taken as the first energy at which ε₁ rises through zero with an ε₂ under 2, or under 5 if that zero is sharp. The strongest peak of energy loss can lie far higher. Over 8 eV ε₁ often grazes zero, so the plasmon can be many eV wide, and another zero could have counted. Its energy hasn't been tested against measurement."], "caution": "The crystal's structure or ground state is in some doubt; see the notes after the results.", "values": {"unscreened_plasma_energy_of_free_electrons_eV": 3.14, "least_unscreened_plasma_energy_over_polarisations_eV": 2.9, "polarisation_of_plasmon_and_onset": "along c", "lowest_plasmon_eV": 10.76, "interband_onset_eV": null, "reflectance_percent": {"450 nm": 49, "550 nm": 49, "633 nm": 50, "650 nm": 50}, "permittivity_at_633_nm": {"ε1": 0.62, "ε2": 17}, "interband_ε2": {"0.5 eV": 79, "0.75 eV": 39, "1 eV": 35, "1.25 eV": 20, "1.5 eV": 17, "2 eV": 16, "3 eV": 13, "5 eV": 6.6}, "colour_CIELAB": {"L*": 75, "a*": 1, "b*": 0, "C*": 1}, "sunlight_absorbed_by_an_opaque_piece_percent": 44, "daylight_through_a_10_nm_film_percent": 29, "width_of_hyperbolic_range_eV": 0.0, "absorption_of_a_small_sphere_in_water_um2_per_um3": {"400 to 700 nm": 16, "700 to 1350 nm": 7.2}, "mean_interband_ε2_from_800_to_2500_nm": 34}, "structure": {"cell": {"a": 7.006, "c": 3.792}, "sites": [["Y", "3f", 0.3622, 0, 0], ["Pd", "2d", "1/3", "2/3", 0.5], ["Pd", "3g", 0.7691, 0, 0.5]], "relaxed_in": "r²SCAN", "starting_structure": "a calculated one, made by putting other elements into a structure from the Materials Project or the Crystallography Open Database and relaxing it with the learned potential PET-OMat"}, "ground_state": {"method": "r²SCAN", "program": "dft", "energy_above_hull_meV_per_atom": 25, "magnetic_order": "none"}, "notes_on_the_results": {"notes": ["The free electrons' plasma energy is 3.14 eV (2.9 across c and 3.6 along c). The plasmon is given for light polarised along c, where the crystal conducts best. That polarisation's ε₁ first rises through zero at 1.52 eV, but with an ε₂ of 7.9 that is too damped to count as a plasmon. The lowest zero that is sharp, or has little loss, is the plasmon at 10.76 eV.", "For light polarised along c, the ε₂ of the transitions between bands is already over 1 at 0.3 eV, the lowest energy that is looked at, so no onset is given. A clear window, in which it stays under 1 just above the plasmon, is looked for only where the plasmon lies under 5 eV.", "At 633 nm, by axis, ε is −2.4 + 18i across c and 6.7 + 13i along c. Depending on the polarisation, it reflects 55% across c and 41% along c, a contrast of 14 points.", "Between 0.5 and 5 eV, a small sphere of it in water absorbs with its most prominent peak at 1.48 eV, where its cross-section for each volume is 11 μm² per μm³ and ε is −1.2 + 8.3i for the polarisation that absorbs most. By 5 eV that cross-section has risen further, to 79. The sphere's plasmon needs ε₁ near −3.5 and a small ε₂.", "From 1.53 eV to 3.39 eV, ε₁ is negative for one polarisation and positive for another, and that is the widest of several such stretches. But to count as hyperbolic it has to be larger in size than ε₂ in both, and no such range is 0.05 eV wide. Within that stretch it comes nearest at 2.44 eV, where ε is −3.2 + 15i across c and 7.3 + 12i along c.", "The remaining notes are on the crystal's structure and ground state.", "The crystal lies 25 meV per atom above another structure of this formula, one from Alexandria in space group Cmcm."]}, "run_times": {"this_property": ["r²SCAN single point with independent-particle optics (8 atoms, 432 k-points, 150 bands, k·p interpolation between the k-points): 2.6 min on 4 vCPUs (AMD EPYC)."]}}